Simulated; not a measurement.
{"formula": "SrAg2TeSe", "space_group": "P3m1", "property": "spin–orbit splittings at the band edges", "method": {"name": "r²SCAN with spin–orbit coupling", "program": "dft", "known_error": "In our tests on 11 semiconductors with no atom heavier than tellurium, r²SCAN's split-off energies were typically 5% under the measured ones (in Carrier and Wei, arXiv:cond-mat/0403409), while its gaps are usually too narrow, and its spin splittings have had only one test against measurement (Sakano et al., arXiv:1205.3005)."}, "notes": ["The bands, and so the gap, were made self-consistent with spin–orbit coupling, with no atom moved.", "The remaining notes are on the crystal's structure and ground state.", "r²SCAN+rVV10 puts Cu's and Ag's filled d levels too high, so such a compound's gap is typically 0.6 to 1.1 eV too narrow, and can close.", "With spin–orbit coupling a gap in r²SCAN+rVV10 is usually too narrow, so it needn't be nearer the real one than the gap without."], "values": {"r²SCAN_gap_without_the_coupling_eV": 0.84, "r²SCAN_gap_with_the_coupling_eV": 0.65, "valence_top_at": "Γ", "conduction_bottom_at": "Γ", "valence_spin_splitting_meV": 0, "valence_spin_splitting_coefficient_α_eV_Å": "under 0.05", "conduction_spin_splitting_meV": 0, "conduction_spin_splitting_coefficient_α_eV_Å": "under 0.05"}, "structure": {"cell": {"a": 4.533, "c": 7.465}, "sites": [["Ag", "1a", 0, 0, 0], ["Ag", "1b", "1/3", "2/3", 0.2314], ["Sr", "1c", "2/3", "1/3", 0.6442], ["Te", "1a", 0, 0, 0.3792], ["Se", "1b", "1/3", "2/3", 0.8646]], "relaxed_in": "r²SCAN+rVV10", "starting_structure": "a calculated one from the Open Quantum Materials Database"}, "ground_state": {"method": "r²SCAN+rVV10", "program": "dft", "energy_above_hull_meV_per_atom": 82, "magnetic_order": "none"}, "notes_on_the_results": {"notes": ["Without the coupling, neither edge is a threefold level that lies clear of the other bands, so no split-off energy is given.", "Spins at the valence edge: the band's two branches lie within 1 meV of each other. Near Γ they have no splitting that is linear in k, or one with a coefficient under 0.05 eV Å. The fit gives about 0.008, which is too small to be resolved here.", "Spins at the conduction edge: the band's two branches lie within 1 meV of each other. Near Γ they have no splitting that is linear in k, or one with a coefficient under 0.05 eV Å. The fit gives about 0.049, which is too small to be resolved here."]}, "run_times": {"this_property": ["r²SCAN single point, 2 runs (5 atoms): 9 s (75 k-points) and 16 s (320 k-points) on 4 vCPUs (Intel Xeon).", "r²SCAN single point with band energies, 2 runs (5 atoms, 240 k-points): 16 s (bands at 7 k-points) and 41 s (bands at 117 k-points) on 4 vCPUs (Intel Xeon).", "r²SCAN+SOC single point with band energies (5 atoms, 144 k-points, with a search for the band edges over many further k-points): 8 s on 16 vCPUs (AMD EPYC).", "Together these used 7.6 vCPU-minutes."]}}